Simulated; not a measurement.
{"material": "amorphous SiO₂/largely crystalline HfO₂ with an oxide layer of Zr, at 10.9×10¹⁴ cations/cm²", "family": "thinner and thicker dipole layers between amorphous silica and largely crystalline hafnia", "design": {"dopant": "Zr", "codopant": null, "share": 50, "cations": 12}, "added_cations_1e14_per_cm2": {"Zr": 10.88}, "method": "Learned potentials made this structure. NEP89 quenched the two films, and PET-MAD relaxed them, and then, with every mass set to 25 u, melted the middle of the stack at 5000 K, held it at 3200 K for 4.5 ps, cooled it to 1400 K in 9 ps and then to 100 K, and relaxed it. r²SCAN at 500 eV (PAW, Γ point, dipole correction) then relaxed it for up to 12 steps, towards 0.12 eV/Å. Atoms tagged 0 stayed where the potentials put them, and those tagged 2 moved as one body. The undoped stacks' and crystalline oxides' values were calculated beforehand in the DFT code, with the same PAW files. A threshold shift is the vacuum step of a blank, which is the same stack with a layer of HfO₂, less this stack's. The blank's layer has as many cations as this one. What HSE06 adds to the blank is taken from a blank with eight. No cell was tested for whether bonds still join the silica to the hafnia.", "check_against_measurements": "At this dose the method failed its check. With La, Al and Y, mean shifts from the blank were 0.37 V off, where predicting no shift gives 0.29, though the three came out in the measured order. From the stack with no layer, which wasn't the check's zero, they were 0.20 V off. The measured values were interpolated or scaled from other doses, and the other elements and quantities are unchecked at this one. No measured shift was compared for Zr.", "limits": "There is no silicon channel, gate metal or fixed charge, and the layer was put at the interface by hand. The potentials have no explicit long-range electrostatics. PET-MAD's energies favour large dipoles more than r²SCAN's do, so it probably exaggerates differences between layers. The slab's free faces can set its gap. The melt's height is fixed by an assumed volume for each oxide, which the added thickness mostly repeats.", "note": "This is one small glass. Its step scatters from glass to glass by 0.6 to 1.2 V, depending on the layer, so only the mean of many is a prediction. A state's shares are as the DFT code divides it among the atoms, and another division would give other shares.", "zero_of_the_shifts": "The blank only adds HfO₂ to HfO₂, which should shift nothing, yet its vacuum step lies 0.41 ± 0.05 V from that of the stack with no layer, for an unknown cause. So the zero of these shifts is unsure by about that much, and those from the blank were mostly more negative than the measured ones. This layer's mean shift is negative from the blank and positive from the stack with no layer, so the calculation doesn't show which way it moves a threshold.", "threshold_shift_of_all_cells_V": {"mean": -0.118, "standard_error": 0.066, "cells": 128, "mean_from_the_stack_with_no_layer": 0.292}, "r2SCAN": {"vacuum_step_hafnia_less_silica_eV": -1.197, "slab_gap_eV": 4.308, "highest_filled_state_shares": {"O": 0.94, "Si": 0.0, "Hf": 0.01, "Zr": 0.05}, "lowest_empty_state_shares": {"O": 0.4, "Si": 0.03, "Hf": 0.02, "Zr": 0.55}, "threshold_shift_V": -0.741, "largest_force_left_eV_per_angstrom": 0.081, "dopants": {"Zr": {"effective_coordination_number": 4.84, "oxygen_bond_angstrom": 2.054, "share_of_its_oxygens_on_Si": 0.32, "share_of_its_oxygens_on_Hf": 0.34}}, "Si_O_Si_bridges": 42, "oxygens_on_one_Si": 12, "O_O_bonds": 0}, "structure_from_the_learned_potentials": {"cell_angstrom": [10.5, 10.5, 31.0], "elements": "O O Si O O O O Si O O O Si O O O Si O Si Si O O O O O O O Si O Si Si O O O Si O O Si O Si O Si O O O O Si O O Si O Si O O O O Si O O Si O O Si Si O O Si Si O Si Si O O O Hf O Hf O Hf Hf Hf Hf Hf O O O O O Hf O O O O O O O Hf O Hf O Hf O Hf O O Hf O Hf O Hf O O O Hf O O O O Hf O O O O O Hf O Hf Hf O O O Hf O Hf O O O O Hf O Hf O O O O Zr Zr O Zr O Zr Zr O O O O O O O Zr Zr O O Zr O O Zr Zr O O O O O O O O Zr O O O Zr", "tags": "011101100111100111110100110110010101000001100110000011000111101100001101111222121222221211121211222122211122121111222122121211211211111122222121111111111111111111111111111111111111", "positions_angstrom": [[8.967, 6.445, 8.467], [9.072, 4.509, 20.13], [1.645, 1.7, 11.197], [4.67, 7.026, 9.901], [9.405, 0.626, 8.353], [8.538, 6.047, 12.7], [9.175, 4.79, 10.53], [9.169, 3.607, 6.598], [5.308, 5.463, 5.64], [7.184, 3.069, 12.716], [7.996, 9.318, 13.273], [6.859, 8.474, 14.058], [2.626, 7.458, 11.713], [7.286, 8.563, 8.231], [1.901, 3.538, 7.88], [2.303, 1.176, 14.108], [8.636, 0.095, 10.882], [2.019, 4.286, 9.301], [9.794, 10.425, 9.756], [2.936, 9.264, 9.884], [4.008, 9.13, 7.72], [3.585, 4.729, 9.446], [6.119, 5.39, 8.072], [0.86, 5.498, 9.14], [5.774, 0.862, 11.673], [9.074, 1.144, 13.181], [3.455, 10.267, 8.715], [0.516, 5.847, 12.07], [3.739, 8.098, 10.74], [6.698, 5.622, 6.52], [3.082, 10.198, 5.558], [0.65, 0.696, 10.356], [2.336, 0.606, 7.892], [9.011, 10.23, 12.43], [7.866, 4.524, 6.173], [4.646, 8.952, 11.749], [9.377, 0.523, 6.726], [7.292, 7.122, 6.164], [1.704, 3.716, 6.278], [3.676, 7.601, 5.424], [1.979, 0.696, 6.297], [10.376, 9.356, 12.335], [6.383, 7.369, 12.977], [3.804, 6.419, 7.604], [4.608, 0.813, 9.238], [5.863, 3.87, 12.164], [5.176, 3.124, 10.849], [8.884, 2.026, 6.274], [8.414, 7.812, 9.142], [9.402, 3.874, 8.183], [4.685, 5.792, 8.795], [0.396, 0.261, 6.149], [1.632, 3.188, 10.487], [4.847, 4.09, 13.401], [2.661, 4.949, 5.715], [9.754, 5.168, 9.088], [0.123, 4.007, 5.916], [3.7, 2.244, 18.151], [8.61, 2.666, 13.4], [9.761, 3.63, 12.788], [7.711, 7.418, 10.573], [7.172, 8.71, 6.597], [9.651, 5.042, 12.051], [3.232, 1.238, 11.234], [8.358, 9.813, 6.228], [4.127, 9.036, 6.103], [3.829, 6.07, 6.021], [2.122, 2.226, 5.721], [7.217, 6.557, 11.866], [4.761, 1.581, 10.655], [5.762, 9.239, 5.931], [9.724, 8.799, 9.411], [7.654, 3.846, 18.253], [7.312, 3.254, 20.271], [2.036, 9.758, 20.022], [3.857, 9.385, 24.041], [0.356, 5.504, 25.521], [2.104, 1.549, 25.144], [3.793, 8.51, 20.268], [7.352, 4.141, 24.051], [5.637, 5.931, 21.457], [2.105, 6.801, 25.149], [9.095, 5.552, 23.569], [7.357, 7.949, 25.576], [9.093, 0.301, 23.558], [0.355, 7.947, 25.572], [3.865, 9.664, 21.943], [0.355, 4.138, 24.046], [7.303, 9.652, 21.641], [5.595, 7.584, 20.09], [7.115, 9.779, 18.52], [5.608, 8.271, 23.76], [2.642, 4.743, 19.587], [2.104, 5.55, 23.566], [9.412, 7.092, 19.779], [0.484, 8.396, 20.332], [7.352, 2.696, 25.573], [7.354, 9.387, 24.041], [9.101, 3.025, 23.757], [9.196, 5.905, 21.563], [9.104, 8.271, 23.757], [0.354, 9.386, 24.042], [7.349, 0.254, 25.515], [0.492, 4.378, 21.794], [7.511, 8.238, 19.788], [0.292, 9.612, 21.942], [9.1, 1.551, 25.143], [5.603, 3.025, 23.76], [2.073, 0.67, 21.449], [5.606, 5.553, 23.567], [3.89, 1.712, 21.51], [7.456, 6.871, 18.263], [0.144, 3.062, 20.225], [8.985, 1.869, 19.825], [3.856, 0.251, 25.514], [2.106, 3.022, 23.754], [0.355, 2.694, 25.566], [8.995, 0.493, 21.44], [5.602, 0.302, 23.556], [3.855, 7.946, 25.571], [7.35, 4.45, 21.957], [2.105, 8.272, 23.757], [4.511, 6.254, 17.856], [5.606, 6.8, 25.154], [4.873, 10.146, 19.683], [3.939, 3.151, 20.017], [5.603, 1.547, 25.144], [2.686, 10.036, 14.114], [7.583, 1.345, 17.227], [0.347, 0.254, 25.514], [5.594, 0.543, 21.383], [5.801, 1.955, 19.683], [2.236, 5.729, 21.39], [9.368, 9.675, 19.801], [1.948, 2.209, 19.948], [7.311, 1.709, 21.703], [7.352, 5.504, 25.531], [9.104, 6.802, 25.153], [3.852, 2.694, 25.573], [3.855, 4.138, 24.048], [2.102, 0.299, 23.561], [3.787, 4.391, 21.904], [3.855, 5.504, 25.523], [3.816, 6.966, 21.694], [5.615, 0.699, 17.925], [0.9, 7.686, 12.62], [7.51, 7.787, 15.372], [2.603, 5.976, 17.758], [0.495, 6.942, 21.748], [1.761, 2.471, 17.5], [9.592, 7.4, 15.901], [2.409, 7.765, 16.845], [6.342, 5.262, 11.461], [2.773, 4.314, 16.464], [5.603, 4.481, 20.055], [9.543, 9.143, 16.794], [8.572, 2.895, 14.98], [5.488, 2.135, 16.136], [6.187, 6.438, 16.639], [7.276, 3.237, 16.39], [1.367, 1.592, 12.821], [3.834, 1.732, 13.869], [4.652, 10.449, 12.971], [7.484, 6.935, 21.522], [4.366, 10.015, 16.974], [9.111, 5.436, 18.206], [9.092, 0.195, 17.926], [0.372, 1.089, 17.786], [2.137, 7.226, 19.709], [0.48, 7.472, 14.516], [5.783, 4.612, 15.899], [4.878, 7.344, 15.429], [5.685, 9.569, 14.395], [8.321, 5.496, 16.315], [1.934, 1.865, 15.51], [3.604, 8.769, 15.732], [0.244, 1.602, 21.698], [0.13, 6.413, 17.323], [0.356, 3.816, 18.291], [4.235, 3.407, 15.227]]}, "structure_after_r2SCAN": {"cell_angstrom": [10.5, 10.5, 31.0], "elements": "O O Si O O O O Si O O O Si O O O Si O Si Si O O O O O O O Si O Si Si O O O Si O O Si O Si O Si O O O O Si O O Si O Si O O O O Si O O Si O O Si Si O O Si Si O Si Si O O O Hf O Hf O Hf Hf Hf Hf Hf O O O O O Hf O O O O O O O Hf O Hf O Hf O Hf O O Hf O Hf O Hf O O O Hf O O O O Hf O O O O O Hf O Hf Hf O O O Hf O Hf O O O O Hf O Hf O O O O Zr Zr O Zr O Zr Zr O O O O O O O Zr Zr O O Zr O O Zr Zr O O O O O O O O Zr O O O Zr", "tags": "011101100111100111110100110110010101000001100110000011000111101100001101111222121222221211121211222122211122121111222122121211211211111122222121111111111111111111111111111111111111", "positions_angstrom": [[8.967, 6.445, 8.467], [9.034, 4.295, 20.019], [1.61, 1.712, 11.168], [4.675, 7.051, 9.875], [9.405, 0.626, 8.353], [8.442, 6.011, 12.709], [9.185, 4.799, 10.536], [9.169, 3.607, 6.598], [5.308, 5.463, 5.64], [7.314, 3.146, 12.47], [7.894, 9.428, 13.27], [6.796, 8.496, 14.016], [2.701, 7.468, 11.751], [7.286, 8.563, 8.231], [1.901, 3.538, 7.88], [2.096, 1.019, 14.098], [8.59, 0.082, 10.837], [2.01, 4.295, 9.297], [9.782, 10.415, 9.745], [2.909, 9.264, 9.876], [4.008, 9.13, 7.72], [3.572, 4.746, 9.455], [6.119, 5.39, 8.072], [0.86, 5.498, 9.14], [5.706, 0.972, 11.762], [9.094, 1.209, 13.07], [3.455, 10.267, 8.715], [0.425, 6.068, 12.018], [3.758, 8.117, 10.725], [6.698, 5.622, 6.52], [3.082, 10.198, 5.558], [0.638, 0.686, 10.332], [2.336, 0.606, 7.892], [8.947, 10.266, 12.397], [7.866, 4.524, 6.173], [4.68, 9.041, 11.663], [9.377, 0.523, 6.726], [7.292, 7.122, 6.164], [1.704, 3.716, 6.278], [3.676, 7.601, 5.424], [1.979, 0.696, 6.297], [10.31, 9.387, 12.35], [6.338, 7.412, 12.909], [3.804, 6.419, 7.604], [4.608, 0.813, 9.238], [5.924, 3.853, 11.994], [5.263, 3.131, 10.656], [8.884, 2.026, 6.274], [8.414, 7.812, 9.142], [9.402, 3.874, 8.183], [4.685, 5.792, 8.795], [0.396, 0.261, 6.149], [1.592, 3.207, 10.48], [4.889, 3.909, 13.23], [2.661, 4.949, 5.715], [9.754, 5.168, 9.088], [0.123, 4.007, 5.916], [3.628, 1.983, 18.077], [8.652, 2.735, 13.288], [9.847, 3.738, 12.821], [7.725, 7.436, 10.574], [7.172, 8.71, 6.597], [9.643, 5.132, 12.049], [3.218, 1.313, 11.221], [8.358, 9.813, 6.228], [4.127, 9.036, 6.103], [3.829, 6.07, 6.021], [2.122, 2.226, 5.721], [7.176, 6.569, 11.832], [4.752, 1.613, 10.63], [5.762, 9.239, 5.931], [9.728, 8.792, 9.404], [7.602, 3.721, 18.155], [7.25, 3.075, 20.178], [1.994, 9.57, 19.936], [3.812, 9.152, 23.94], [0.311, 5.271, 25.42], [2.06, 1.316, 25.043], [3.747, 8.303, 20.165], [7.308, 3.908, 23.95], [5.612, 5.754, 21.372], [2.061, 6.568, 25.048], [9.051, 5.319, 23.468], [7.313, 7.716, 25.474], [9.048, 0.068, 23.456], [0.31, 7.714, 25.47], [3.833, 9.434, 21.844], [0.31, 3.905, 23.945], [7.249, 9.436, 21.587], [5.566, 7.408, 20.022], [7.07, 9.683, 18.528], [5.563, 8.038, 23.659], [2.653, 4.56, 19.463], [2.059, 5.318, 23.464], [9.377, 6.883, 19.694], [0.445, 8.199, 20.238], [7.308, 2.463, 25.472], [7.31, 9.154, 23.94], [9.057, 2.792, 23.656], [9.184, 5.677, 21.463], [9.059, 8.038, 23.656], [0.309, 9.153, 23.941], [7.305, 0.021, 25.414], [0.44, 4.143, 21.658], [7.479, 8.057, 19.722], [0.262, 9.394, 21.852], [9.056, 1.318, 25.042], [5.558, 2.792, 23.658], [2.021, 0.476, 21.361], [5.562, 5.32, 23.466], [3.854, 1.49, 21.452], [7.417, 6.778, 18.152], [0.062, 2.81, 20.052], [8.843, 1.666, 19.725], [3.812, 0.018, 25.413], [2.062, 2.789, 23.653], [0.31, 2.462, 25.465], [8.914, 0.291, 21.363], [5.557, 0.069, 23.454], [3.811, 7.713, 25.47], [7.317, 4.247, 21.858], [2.06, 8.039, 23.656], [4.46, 6.105, 17.717], [5.562, 6.567, 25.052], [4.795, 9.958, 19.58], [3.895, 2.949, 19.967], [5.558, 1.314, 25.043], [2.539, 9.886, 13.944], [7.486, 1.188, 17.107], [0.302, 0.021, 25.413], [5.539, 0.327, 21.296], [5.723, 1.786, 19.612], [2.192, 5.497, 21.277], [9.312, 9.47, 19.748], [1.94, 2.075, 19.942], [7.238, 1.511, 21.624], [7.307, 5.272, 25.43], [9.059, 6.569, 25.052], [3.807, 2.461, 25.472], [3.81, 3.905, 23.947], [2.057, 0.066, 23.46], [3.719, 4.152, 21.806], [3.81, 5.271, 25.422], [3.764, 6.74, 21.576], [5.502, 0.56, 17.848], [0.976, 7.828, 12.661], [7.453, 7.777, 15.312], [2.537, 5.799, 17.671], [0.474, 6.728, 21.643], [1.709, 2.272, 17.416], [9.55, 7.325, 15.854], [2.382, 7.595, 16.759], [6.282, 5.312, 11.366], [2.741, 4.097, 16.337], [5.557, 4.317, 19.974], [9.523, 9.05, 16.791], [8.485, 2.891, 14.866], [5.412, 2.072, 16.054], [6.146, 6.358, 16.539], [7.216, 3.095, 16.312], [1.29, 1.548, 12.77], [3.614, 1.644, 13.998], [4.56, 10.468, 12.957], [7.469, 6.725, 21.422], [4.301, 9.85, 16.873], [9.102, 5.296, 18.11], [8.977, 0.078, 17.916], [0.268, 1.041, 18.016], [2.09, 7.028, 19.587], [0.481, 7.474, 14.514], [5.81, 4.54, 15.758], [4.817, 7.238, 15.315], [5.571, 9.533, 14.364], [8.324, 5.449, 16.236], [1.53, 1.461, 15.522], [3.514, 8.63, 15.621], [0.159, 1.38, 21.552], [0.112, 6.309, 17.25], [0.358, 3.724, 18.176], [4.251, 3.383, 15.095]]}, "run_times": ["melt and quench of 2 cells with the learned potential PET-MAD, 64 runs (180 atoms): 3,702 to 5,894 s each on 4 vCPUs (AMD EPYC, Intel Xeon).", "r²SCAN relaxation, 128 runs (180 atoms): 91 to 1,520 s each on 16 vCPUs (AMD EPYC, Intel Xeon).", "HSE06 single point, 4 runs (180 atoms): 464 to 622 s each on 16 vCPUs (AMD EPYC)."]}